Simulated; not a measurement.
{"formula": "CaSc5In6", "space_group": "Immm", "property": "Bader charges", "method": {"name": "r²SCAN, with Bader's analysis of the density", "program": "our DFT code", "known_error": "In our tests on over 100 crystals, our DFT code's and VASP's mean charges of an element differed by 0.01 e in the median, and by about 0.3 e at most, in perchlorates, where our DFT code's match a calculation with all the electrons."}, "notes": ["Sites are numbered by element in the order of the structure's list, and are given only where an element's atoms differ by 0.05 e or more.", "A Bader charge is not an oxidation state: in a salt it's usually smaller, and in an alloy it also counts how the atoms share the space.", "Our own script averages the atoms' charges, and gives any maximum of the density on a bond between two like atoms of a non-metal or metalloid to those atoms.", "Electrons between the atoms, as in an electride, count as an atom's unless the density has a maximum there."], "values": {"mean_charges_e": {"Ca": 1.25, "Sc": 1.34, "In": -1.32}, "charges_of_unlike_sites_e": {"In1": -1.38, "In2": -1.3}, "mean_basin_volumes_Å3": {"Ca": 14.0, "Sc": 13.7, "In": 32.5}}, "structure": {"cell": {"a": 5.075, "b": 7.191, "c": 15.211}, "sites": [["Ca", "2a", 0, 0, 0], ["Sc", "2d", 0.5, 0, 0.5], ["Sc", "4i", 0, 0, 0.3319], ["Sc", "4j", 0.5, 0, 0.1618], ["In", "4h", 0, 0.2356, 0.5], ["In", "8l", 0, 0.2574, 0.1709]], "relaxed_in": "r²SCAN", "starting_structure": "a calculated one from the Alexandria database"}, "ground_state": {"method": "r²SCAN", "program": "our DFT code", "energy_above_hull_meV_per_atom": 62, "magnetic_order": "none"}, "run_times": {"this_property": ["Our DFT code, r²SCAN single point with Bader charges (12 atoms, 320 k-points): 15 s on 16 vCPUs (AMD EPYC)."]}}